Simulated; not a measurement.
{"formula": "Ag8GeS6", "space_group": "Pna2_1", "property": "relaxed structure and ground state", "method": {"name": "revPBE", "program": "dft", "in_general": "The crystal is relaxed with density functional theory in a plane-wave PAW code, using revPBE, a GGA functional, with spin. DFT starts from a learned potential's guess (PET-MAD or PET-OMat) where that lies near the starting structure, and from the starting structure too where the guess goes far. A few collinear magnetic orders are tried wherever a moment survives, and the relaxation keeps the starting symmetry unless such an order lowers it. All this is at 0 K, for perfectly ordered crystals, without zero-point energy, spin–orbit coupling, a Hubbard U or long-range dispersion forces."}, "values": {"volume_Å3_per_atom": 21.91, "density_g_per_cm3": 5.7, "formation_energy_eV_per_atom": -0.119, "band_gap_eV": 0.71, "least_direct_gap_eV": 0.71, "magnetic_order": "none"}, "structure": {"cell": {"a": 15.448, "b": 7.774, "c": 10.947}, "sites": [["Ag", "4a", 0.0161, 0.0199, 0.0174], ["Ag", "4a", 0.0661, 0.2412, 0.2329], ["Ag", "4a", 0.0627, 0.5629, 0.926], ["Ag", "4a", 0.0925, 0.6355, 0.5805], ["Ag", "4a", 0.1283, 0.279, 0.7681], ["Ag", "4a", 0.2302, 0.0062, 1], ["Ag", "4a", 0.2412, 0.878, 0.6154], ["Ag", "4a", 0.2383, 0.6182, 0.8173], ["Ge", "4a", 0.1223, 0.7441, 0.2489], ["S", "4a", 0.0053, 0.7355, 0.1265], ["S", "4a", 0.1138, 0.7988, 0.769], ["S", "4a", 0.1243, 0.262, 0.0024], ["S", "4a", 0.1189, 0.5104, 0.3738], ["S", "4a", 0.1227, 0.9819, 0.3685], ["S", "4a", 0.2416, 0.7289, 0.1309]], "relaxed_in": "revPBE", "starting_structure": "a measured one from the Crystallography Open Database", "before_relaxation": {"space_group": "Pna2_1", "cell": {"a": 15.149, "b": 7.476, "c": 10.589}, "sites": [["Ag", "4a", 0.0169, 0.0104, 0], ["Ag", "4a", 0.0622, 0.2257, 0.2348], ["Ag", "4a", 0.0677, 0.5617, 0.9165], ["Ag", "4a", 0.0813, 0.5908, 0.5939], ["Ag", "4a", 0.127, 0.2231, 0.7741], ["Ag", "4a", 0.2237, 0, 0.9797], ["Ag", "4a", 0.2273, 0.8842, 0.5822], ["Ag", "4a", 0.2412, 0.6277, 0.8034], ["Ge", "4a", 0.1243, 0.7285, 0.2495], ["S", "4a", 0.0046, 0.73, 0.1295], ["S", "4a", 0.1136, 0.8131, 0.763], ["S", "4a", 0.1224, 0.2668, 0.009], ["S", "4a", 0.1225, 0.49, 0.3725], ["S", "4a", 0.1274, 0.9684, 0.3741], ["S", "4a", 0.2418, 0.7335, 0.1275]]}}, "measured": ["Measured at an unlisted temperature: a = 15.149 Å, b = 7.476 Å and c = 10.589 Å (Eulenberger, Monatshefte für Chemie - Chemical Monthly, 1977; COD 9009692). The relaxed volume is 9.6% larger. In the measured cell, the relaxed fractional coordinates put the farthest atom 0.43 Å from its measured place. One Ag atom's 3 nearest Ag in the measured crystal lie at a mean of 3.14 Å, and in the relaxed one the same atoms lie at a mean of 3.39 Å. One Ag atom's 4 nearest S in the measured crystal lie at a mean of 2.66 Å, and in the relaxed one the same atoms lie at a mean of 2.86 Å. Either the calculation or the measurement may be at fault, since published coordinates are often much less sure than the cell."], "notes_on_the_results": {"notes": ["Relaxed Ag₈GeS₆: space group Pna2_1, 60 atoms in the primitive cell, 21.91 Å³ per atom, 5.70 g/cm³", "Neighbours: Ag1 has 3 S (2 at 2.52 and 1 at 2.69 Å) and 3 Ag (1 at 3.02, 1 at 3.24 and 1 at 3.31 Å). Ag2 and Ag3 have 4 S at 2.63 to 2.92 Å and 4 Ag at 2.98 to 3.31 Å. Ag4 has 3 S (1 at 2.44, 1 at 2.50 and 1 at 3.29 Å, the nearest two 161° apart) and 5 Ag at 3.00 to 3.31 Å [2 more S at 3.55 to 3.59 Å]. Ag5 has 3 S (1 at 2.54, 1 at 2.57 and 1 at 2.58 Å) and 2 Ag at 2.98 and 3.18 Å [AgS₃ trigonal plane]. Ag6 has 3 S (1 at 2.57, 1 at 2.59 and 1 at 2.71 Å) and 3 Ag (1 at 3.05, 1 at 3.18 and 1 at 3.31 Å). Ag7 has 4 S (3 at 2.58 to 2.75 and 1 at 3.36 Å) and 3 Ag (1 at 2.99, 1 at 3.00 and 1 at 3.18 Å) [AgS₄, with angles of 82 to 145°; 1 more S at 3.71 Å]. Ag8 has 2 S at 2.44 and 2.46 Å (170° apart) and 4 Ag (2 at 2.99, 1 at 3.18 and 1 at 3.30 Å). Ge has 4 S (2 at 2.25 and 2 at 2.27 Å) [GeS₄ tetrahedron]. S1 and S5 have 1 Ge at 2.25 to 2.27 Å and 4 Ag (3 at 2.46 to 2.72 and 1 at 3.29 to 3.36 Å). S2 has 5 Ag at 2.44 to 2.82 Å. S3 has 6 Ag at 2.52 to 2.68 Å. S4 has 1 Ge at 2.27 Å and 4 Ag at 2.50 to 2.92 Å. S6 has 1 Ge at 2.25 Å and 3 Ag (1 at 2.54, 1 at 2.59 and 1 at 2.75 Å). The shortest Ag–Ge distance is 3.70 Å.", "DFT ends in this structure both from the starting structure and from a learned potential's guess.", "Formation energy: −0.119 eV per atom, from fcc Ag (space group Fm-3m), Ge (space group Fd-3m) and orthorhombic S₈ (space group Fddd).", "Magnetism: no moments survive from a start with parallel spins.", "Band gap (revPBE): 0.71 eV, direct, at Γ."]}, "run_times": {"this_calculation": ["The learned potential PET-MAD, first guess at the structure, which DFT may not use (60 atoms): 21 s on 4 vCPUs (AMD EPYC).", "revPBE single point, 5 runs (60 atoms): from 36 s (32 k-points) to 75 s (36 k-points) on 16 vCPUs, summing to 4.5 min.", "revPBE relaxation, 2 runs (60 atoms): 43 s (12 k-points, 6 steps) and 3.3 min (16 k-points, 7 steps) on 16 vCPUs (AMD EPYC).", "revPBE single point with band energies, 2 runs (60 atoms, 16 k-points): 33 s (bands at 4 k-points) and 2.5 min (bands at 42 k-points) on 16 vCPUs.", "Together these used 3.1 vCPU-hours."]}}